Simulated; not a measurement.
{"formula": "SrCa2S3", "space_group": "Immm", "property": "elastic stiffness", "method": {"name": "r²SCAN, from the stresses under strains of about 1% with the atoms relaxed, at 0 K", "program": "dft", "known_error": "In our tests of r²SCAN on semiconductors and insulators without moments, the bulk modulus was typically 6% from the measured one (167 crystals), and the shear modulus 4%, mostly too high (57)."}, "notes": ["The constants are the independent ones, in Voigt's notation, with x along a and y in the plane of a and b.", "The first three moduli are a polycrystal's, as Hill's means of Reuss's and Voigt's bounds, and they give the sound speeds and the Debye temperature. The hydrostatic bulk modulus is a single crystal's, in the limit of zero pressure. The minimum conductivity is Cahill's estimate of what vibrations alone would carry in the same solid fully disordered, at high temperature, and isn't the crystal's.", "An elastically stable crystal can still have unstable vibrations.", "The remaining notes are on the crystal's structure and ground state.", "The gap in r²SCAN is typically 20 to 30% too narrow, by our tests."], "caution": "The crystal's structure or ground state is in some doubt; see the notes after the results.", "structure": {"cell": {"a": 4.104, "b": 5.835, "c": 12.338}, "sites": [["Sr", "2a", 0, 0, 0], ["Ca", "4i", 0, 0, 0.3333], ["S", "2d", 0.5, 0, 0.5], ["S", "4j", 0.5, 0, 0.1744]], "relaxed_in": "r²SCAN", "starting_structure": "a calculated one from the Alexandria database"}, "values": {"bulk_modulus_GPa": 57.8, "shear_modulus_GPa": 39.6, "young_modulus_GPa": 96.7, "poisson_ratio": 0.22, "elastically_stable": true, "elastic_constants_GPa": {"C11": 109, "C12": 22.1, "C13": 42.9, "C22": 128, "C23": 22.2, "C33": 109, "C44": 32.1, "C55": 53.0, "C66": 32.4}, "density_g_per_cm3": 2.97, "hydrostatic_bulk_modulus_GPa": 57.8, "bulk_modulus_bounds_GPa": [57.8, 57.8], "shear_modulus_bounds_GPa": [38.5, 40.7], "universal_anisotropy_index": 0.3, "bulk_over_shear_modulus": 1.46, "young_moduli_along_x_y_z_GPa": [90.3, 122, 90.8], "linear_compressibilities_along_x_y_z_per_TPa": [5.77, 5.82, 5.71], "longitudinal_sound_speed_km_per_s": 6.11, "transverse_sound_speed_km_per_s": 3.65, "mean_sound_speed_km_per_s": 4.04, "debye_temperature_K": 414, "minimum_lattice_thermal_conductivity_W_per_m_K": 0.88}, "ground_state": {"method": "r²SCAN", "program": "dft", "energy_above_hull_meV_per_atom": 18, "magnetic_order": "none"}, "notes_on_the_results": {"notes": ["The remaining notes are on the crystal's structure and ground state.", "Another structure of this formula, one from OQMD in space group P-3m1, lies 6 meV per atom below the crystal."]}, "run_times": {"this_property": ["r²SCAN relaxation in a fixed cell for the elastic constants, 6 runs (6 atoms, 135 k-points, 3 steps): 9 to 12 s each on 4 vCPUs (AMD EPYC), summing to 68 s."]}}